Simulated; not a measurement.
{"formula": "PbFe12O19", "space_group": "P6_3/mmc", "property": "relaxed structure and ground state", "method": {"name": "PBE", "program": "dft", "in_general": "The crystal is relaxed with density functional theory in a plane-wave PAW code, using PBE, a GGA functional, with spin. DFT starts from a learned potential's guess (PET-MAD or PET-OMat) where that lies near the starting structure, and from the starting structure too where the guess goes far. A few collinear magnetic orders are tried wherever a moment survives, and the relaxation keeps the starting symmetry unless such an order lowers it. All this is at 0 K, for perfectly ordered crystals, without zero-point energy, spin–orbit coupling, a Hubbard U or long-range dispersion forces.", "caveats": ["The ground state's runs didn't search the filling of the open d or f shell, so a state of lower energy, perhaps with a gap, may have been missed."]}, "caution": "Some of these results are doubtful; see the notes after them.", "structure": {"cell": {"a": 5.864, "c": 23.112}, "sites": [["Pb", "2c", "1/3", "2/3", 0.25], ["Fe", "2a", 0, 0, 0], ["Fe", "2b", 0, 0, 0.25], ["Fe", "4f", "1/3", "2/3", 0.526], ["Fe", "4f", "1/3", "2/3", 0.6907], ["Fe", "12k", 0.1691, 0.3382, 0.1092], ["O", "4e", 0, 0, 0.1533], ["O", "4f", "1/3", "2/3", 0.0556], ["O", "6h", 0.8164, 0.6328, 0.25], ["O", "12k", 0.1588, 0.3176, 0.5524], ["O", "12k", 0.5002, 1.0004, 0.152]], "relaxed_in": "PBE", "starting_structure": "a calculated one from the Materials Project", "before_relaxation": {"space_group": "P6_3/mmc", "cell": {"a": 5.966, "c": 23.222}, "sites": [["Pb", "2c", "1/3", "2/3", 0.25], ["Fe", "2a", 0, 0, 0], ["Fe", "2b", 0, 0, 0.25], ["Fe", "4f", "1/3", "2/3", 0.5269], ["Fe", "4f", "1/3", "2/3", 0.6909], ["Fe", "12k", 0.1678, 0.3356, 0.1085], ["O", "4e", 0, 0, 0.1522], ["O", "4f", "1/3", "2/3", 0.0562], ["O", "6h", 0.8174, 0.6348, 0.25], ["O", "12k", 0.1518, 0.3036, 0.5505], ["O", "12k", 0.4976, 0.9952, 0.1498]]}}, "values": {"volume_Å3_per_atom": 10.75, "density_g_per_cm3": 5.7, "formation_energy_eV_per_atom": -1.244, "band_gap_eV": 0.0, "magnetic_order": "ferrimagnetic", "net_spin_moment_μB_per_formula_unit": 19.96, "largest_atomic_spin_moment_μB": 3.56}, "notes_on_the_results": {"notes": ["Relaxed PbFe₁₂O₁₉: space group P6_3/mmc, 64 atoms in the primitive cell, 10.75 Å³ per atom, 5.70 g/cm³", "Neighbours: Pb has 12 O (6 at 2.83 and 6 at 2.94 Å) [PbO₁₂ anticuboctahedron]. Fe1 and Fe5 have 6 O at 1.95 to 2.12 Å [FeO₆ octahedron, angles 82 to 98°]. Fe2 has 5 O (3 at 1.86 and 2 at 2.23 Å) [FeO₅ trigonal bipyramid]. Fe3 has 4 O (3 at 1.87 and 1 at 1.89 Å) [FeO₄ tetrahedron]. Fe4 has 6 O (3 at 1.91 and 3 at 2.05 Å) [FeO₆ octahedron, angles 80 to 100°]. O1 and O4 have 4 Fe at 1.87 to 2.23 Å. O2 has 4 Fe (1 at 1.89 and 3 at 2.08 Å). O3 has 3 Fe (1 at 1.86 and 2 at 2.05 Å) and 2 Pb at 2.94 Å. O5 has 3 Fe (1 at 1.91 and 2 at 1.95 Å) and 1 Pb at 2.83 Å. The shortest Fe–Fe distance is 2.74 Å and Pb–Fe 3.39 Å.", "Formation energy: −1.244 eV per atom, from fcc Pb (space group Fm-3m), ferromagnetic bcc Fe (space group Im-3m) and O₂ molecules.", "Magnetism: undecided, since the lowest states are too close to rank with confidence. One has a net moment of 4.5 μB per formula unit, and the results here are for another, which is ferrimagnetic, with a net moment of 19.96 μB per formula unit (μ₀M = 0.676 T). Spins are parallel out to 3.05 Å, and opposed in all of the Fe1–Fe3 pairs at 3.44 Å and in all of the Fe4–Fe5 pairs at 3.49 Å. The moments within atomic spheres, whose radii are about 0.4 of each atom's shortest bond and so grow with it, are Fe1 3.56, Fe2 3.28, Fe3 −3.16, Fe4 −2.98, Fe5 3.49, O1 0.39, O2 0.12, O3 0.08, O4 0.09, O5 0.17 μB.", "This is the lowest state found from 105 collinear starts. On one structure close to the final one, rougher runs with fewer k-points give the states these energies in meV per Fe, by the share of pairs that are opposed: this order (none of Fe4–Fe4 at 2.74 Å, none of Fe5–Fe5 at 2.89 Å, none of Fe1–Fe5 at 3.05 Å, all of Fe1–Fe3 at 3.44 Å, all of Fe4–Fe5 at 3.49 Å and all of Fe2–Fe4 at 3.65 Å), −216; all of Fe4–Fe4 at 2.74 Å, none of Fe5–Fe5 at 2.89 Å, none of Fe1–Fe5 at 3.05 Å, all of Fe1–Fe3 at 3.44 Å, all of Fe4–Fe5 at 3.49 Å and half of Fe2–Fe4 at 3.65 Å, −196; half of Fe4–Fe4 at 2.74 Å, none of Fe5–Fe5 at 2.89 Å, all of Fe1–Fe5 at 3.05 Å, none of Fe1–Fe3 at 3.44 Å, all of Fe4–Fe5 at 3.49 Å and 1/4 of Fe2–Fe4 at 3.65 Å, −120; none of Fe4–Fe4 at 2.74 Å, none of Fe5–Fe5 at 2.89 Å, none of Fe1–Fe5 at 3.05 Å, none of Fe1–Fe3 at 3.44 Å, all of Fe4–Fe5 at 3.49 Å and all of Fe2–Fe4 at 3.65 Å, 0. With each relaxed and with the full k-points, this state lies 93 meV per Fe below parallel spins. The list leaves out further states, from −108 up.", "The Fe ions lie on a symmetry axis with their d level partly filled. Uniform strains that split it led to no clearly lower state, but no run started from a Jahn–Teller distortion that alternates from ion to ion. So PBE could have missed a gap that needs such a distortion, or an order of the orbitals or charges.", "In the relaxed state with parallel spins, an ion's moment is under half of its size here, so that difference isn't a coupling of the spins, and isn't counted as one.", "Band gap (PBE): none, as the valence and conduction bands overlap, by at least 0.07 eV. The density of states at the Fermi level, averaged over about 0.1 eV, is 0.11 per eV per atom. Its spin polarisation is 5%, in favour of the majority spin. It is on the verge of being a half-metal, and isn't counted as one: the majority spin has a gap of 0.66 eV, with the Fermi level within 0.05 eV of its lower edge."]}, "run_times": {"this_calculation": ["The learned potential PET-OMat, first guess at the structure, which DFT may not use (64 atoms): 9 s on 4 vCPUs (Intel Xeon).", "PBE single point, 2 runs (64 atoms): 22 s (50 k-points, light settings) and 59 s (16 k-points, spin-polarised) on 4 vCPUs (AMD EPYC).", "PBE single point, 97 runs (spin-polarised, light settings): from 16 s to 3.0 min (both of those: 64 atoms, 50 k-points) on 16 vCPUs, summing to 99 min.", "PBE relaxation, 18 runs (spin-polarised): from 58 s (64 atoms, 225 k-points, 2 steps) to 9.4 min (64 atoms, 98 k-points, 8 steps) on 16 vCPUs, summing to 62 min.", "PBE single point, 7 runs (64 atoms, 50 k-points, spin-polarised, light settings): 5.1 to 9.0 min each on 32 vCPUs (AMD EPYC), summing to 49 min.", "PBE single point (64 atoms, 16 k-points, spin-polarised): 6.4 min on 16 vCPUs (AMD EPYC).", "PBE single point, with its SCF unconverged, 4 runs (64 atoms, 50 k-points, spin-polarised, light settings): 2.2 to 20 min each on 16 vCPUs, summing to 28 min.", "PBE single point with band energies, 3 runs (64 atoms, 243 k-points, spin-polarised): from 64 s (bands at 3 k-points) to 92 s (bands at 56 k-points) on 16 vCPUs (AMD EPYC), summing to 4.0 min.", "Together these used 79 vCPU-hours."]}}